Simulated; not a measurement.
{"formula": "Mg3Rh3Ga2B", "space_group": "P-62m", "property": "electric field gradients and quadrupole couplings", "method": {"name": "r²SCAN", "program": "dft", "known_error": "In our tests on 74 crystals, 83 quadrupole couplings of various elements lay typically 10% from the measured ones, and within 25% four times in five, though small ones can be far off."}, "notes": ["The gradients are for atoms at rest. Vzz is the tensor's principal value of largest size. A coupling is the size of eQVzz/h, for the isotope's tabulated quadrupole moment Q (Stone, IAEA, INDC(NDS)-0833, 2021)."], "caution": "Some of these results are doubtful; see the notes after them.", "structure": {"cell": {"a": 6.803, "c": 3.16}, "sites": [["Mg", "3f", 0.3715, 0, 0], ["Rh", "3g", 0.7598, 0, 0.5], ["Ga", "2d", "1/3", "2/3", 0.5], ["B", "1a", 0, 0, 0]], "relaxed_in": "r²SCAN", "starting_structure": "a calculated one from the Alexandria database"}, "values": {"sites": {"Mg": {"Vzz_1e21_V_per_m2": -0.44, "asymmetry": 0.32, "isotope": "25Mg", "quadrupole_coupling_size_MHz": 2.13, "highest_NQR_line_MHz": 0.626}, "Rh": {"Vzz_1e21_V_per_m2": -2.84, "asymmetry": 0.49}, "Ga": {"Vzz_1e21_V_per_m2": 11.8, "asymmetry": 0.0, "Vzz_axis": "along c", "isotope": "69Ga", "quadrupole_coupling_size_MHz": 48.9, "highest_NQR_line_MHz": 24.4}, "B": {"Vzz_1e21_V_per_m2": -0.52, "asymmetry": 0.0, "isotope": "11B", "quadrupole_coupling_size_MHz": 0.506, "highest_NQR_line_MHz": 0.253}}}, "ground_state": {"method": "r²SCAN", "program": "dft", "energy_above_hull_meV_per_atom": 66, "magnetic_order": "none"}, "notes_on_the_results": {"notes": ["By Löwdin's projections, Ga's p orbital along the axis of Vzz holds 0.80 electrons, and the two across it 1.05 each on average. These counts move charge from anions to cations, so they compare only between sites with like neighbours, and to about 0.03 electron. In our tests such counts followed large changes of a gradient, but not always those of about 10%.", "At Mg, Rh and B, a coarser mesh of k-points may change the gradient by up to a quarter, or by 0.04 × 10²¹ V/m² where it is small."]}, "run_times": {"this_property": ["r²SCAN single point with electric field gradients (9 atoms, 3,744 k-points): 23 s on 16 vCPUs (AMD EPYC).", "r²SCAN single point with electric field gradients (9 atoms, 2,000 k-points): 43 s on 4 vCPUs (AMD EPYC).", "r²SCAN single point (9 atoms, 1,024 k-points): 38 s on 4 vCPUs (AMD EPYC).", "Together these used 12 vCPU-minutes."]}}